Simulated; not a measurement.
{"property": "segregation of a dopant, solute or vacancy to a planar fault", "host": "Pt", "host_structure": "fcc", "fault": "coherent twin boundary on (1 1 1)", "guest": "Y on a site of Pt", "series": ["Guests on sites of Pt at the coherent twin boundary on (1 1 1) in fcc Pt"], "definition": "A segregation energy is that of the cell with the guest at a site, less that with it at the reference, 9.1 Å from the fault's middle. A negative one means that the fault binds the guest.", "method": "r²SCAN, with plane waves and PAW, in a fixed periodic cell of 192 sites, in which the faults lie 18 Å apart and the guest 9.7 Å from its images. The learned potential PET-MAD, which knows no charge, relaxed 15 starts, with the guest or its neighbours pushed off each site. r²SCAN relaxed every atom, from each ideal site, keeping each start's symmetry. The plane waves faded out smoothly about a cutoff of 570 eV, with Gaussian smearing of 0.2 eV, and energies are taken to zero width. It was relaxed on 4×4×1 k-points, and its energy is on 7×7×2. The DFT code's search for lower electronic states ran on each final structure, on the coarser mesh, and included magnetic ones. PBEsol and RPBE repeated the main sites as single points on r²SCAN's structures, at 330 and 330 eV. The structures were scaled by 0.994 for PBEsol and 1.013 for RPBE, which brings the pure host to that functional's own volume. There is no spin–orbit coupling, and no vibration or temperature. Neighbours are listed out to 3.40 Å, or to 1.22 times the nearest one's distance if that is more.", "known_errors": "No segregation energy has been checked directly. The changes that they imply in an intrinsic fault's energy missed their check against four measured alloys of Cu and Ag, with 5 to 10% of solute: all fell, as measured, but the median error was 75% (8 mJ/m²), and the three of Cu fell too far. Wider or longer cells, or denser k-meshes, moved the energies of ten substitutional solutes in nonmagnetic elemental metals by 0.005 eV (5%) on average, and at most by 0.02. Larger cells weren't tried in compounds. A search with three times the starts and no symmetry changed one of 13 cases drawn at random, none of them an interstitial, by over 0.01 eV. That was Ni in TiN, by 0.06, which can leave its site in several directions. A metal's expansion is an estimate, corrected by the finer mesh's stress and a guessed stiffness, and can differ by 0.05 Å from its relaxed structure's.", "segregation_energy_on_the_site_nearest_the_fault's_middle_eV": {"r2SCAN": -0.093, "PBEsol": -0.089, "RPBE": -0.085}, "agreement": "The methods agree on the sign. They span 0.008, or 9% of their mean size.", "lowest_site_near_the_fault": {"height_ang": -2.3, "segregation_energy_eV": {"r2SCAN": -0.181, "PBEsol": -0.167, "RPBE": -0.159}}, "sites": [{"height_ang": 0.0, "segregation_energy_eV": {"r2SCAN": -0.093, "PBEsol": -0.089, "RPBE": -0.085}, "r2SCAN": {"without_the_guest": {"stacking": "hexagonal", "neighbours_ang": "6 Pt at 2.787, 6 Pt at 2.808", "bader_charge_e": -0.01}, "neighbours_ang": "6 Pt at 2.827, 6 Pt at 2.841", "move_off_the_site_ang": 0.0, "bader_charge_e": 1.76, "segregation_on_the_coarser_mesh_eV": -0.099}}, {"height_ang": -2.3, "segregation_energy_eV": {"r2SCAN": -0.181, "PBEsol": -0.167, "RPBE": -0.159}, "r2SCAN": {"without_the_guest": {"stacking": "cubic", "neighbours_ang": "9 Pt at 2.786, 3 Pt at 2.808", "bader_charge_e": 0.0}, "neighbours_ang": "6 Pt at 2.815, 3 Pt at 2.835, 3 Pt at 2.862", "move_off_the_site_ang": 0.08, "bader_charge_e": 1.76, "segregation_on_the_coarser_mesh_eV": -0.177}}, {"height_ang": -4.57, "segregation_energy_eV": {"r2SCAN": -0.036}, "r2SCAN": {"without_the_guest": {"stacking": "cubic", "neighbours_ang": "12 Pt at 2.786", "bader_charge_e": 0.0}, "neighbours_ang": "6 Pt at 2.813, 3 Pt at 2.822, 3 Pt at 2.831", "move_off_the_site_ang": 0.01, "bader_charge_e": 1.75, "segregation_on_the_coarser_mesh_eV": -0.046}}, {"height_ang": -6.85, "segregation_energy_eV": {"r2SCAN": 0.001}, "r2SCAN": {"without_the_guest": {"stacking": "cubic", "neighbours_ang": "12 Pt at 2.787", "bader_charge_e": 0.0}, "neighbours_ang": "6 Pt at 2.814, 6 Pt at 2.828", "move_off_the_site_ang": 0.0, "bader_charge_e": 1.75, "segregation_on_the_coarser_mesh_eV": -0.001}}, {"height_ang": -9.12, "role": "the reference", "stands_at_eV": 0.0, "r2SCAN": {"without_the_guest": {"stacking": "cubic", "neighbours_ang": "12 Pt at 2.787", "bader_charge_e": 0.0}, "neighbours_ang": "6 Pt at 2.814, 6 Pt at 2.829", "move_off_the_site_ang": 0.0, "bader_charge_e": 1.75}}], "change_in_the_fault's_energy_for_each_percent_of_those_sites_mJ_per_m2": {"about": "It's an estimate for dilute guests spread at random, with no segregation. One part sums the energies on the 5 atomic planes of Pt nearest the fault, and is uncertain by about 0.6, from the reference alone. The other is from the fault's own stress, as each per cent changes the lattice by +0.164%, taken as alike along all axes.", "r2SCAN": -9.3, "its_parts": {"from_the_sites": -12.6, "from_the_lattice": 3.3}}, "relaxation_volume_at_the_reference_from_the_cell's_pressure_r2SCAN_ang3": 7.5, "clean_fault_r2SCAN": {"energy_mJ_per_m2": 163, "expansion_along_the_normal_ang": 0.04, "volume_for_each_site_ang3": 15.34}, "perfect_crystal_r2SCAN": {"space_group": "Fm-3m (225)", "unstrained_cell_to_which_the_indices_refer": {"a_ang": 3.942, "b_ang": 3.942, "c_ang": 3.942, "alpha": 90.0, "beta": 90.0, "gamma": 90.0}, "bulk_modulus_at_fixed_shape_and_sites_GPa": 271}, "structures_r2SCAN": {"about": "The atoms are those nearest the guest, in Å from it, with z along the fault's normal.", "cell_ang": [[8.361, -4.827, 0.0], [0.0, 9.655, 0.0], [0.0, 0.0, 36.49]], "at_a_height_of_0.0_ang": ["Y 0.000 0.000 0.000", "Pt 1.428 2.440 0.000", "Pt 2.827 0.017 0.000", "Pt -1.398 -2.457 0.000", "Pt 1.398 -2.457 0.000", "Pt -2.827 0.017 0.000", "Pt -1.428 2.440 0.000", "Pt -1.408 0.813 -2.330", "Pt -1.408 0.813 2.330", "Pt 0.000 -1.626 -2.330", "Pt 0.000 -1.626 2.330", "Pt 1.408 0.813 -2.330", "Pt 1.408 0.813 2.330", "Pt -2.776 -1.603 -2.302", "Pt -2.776 -1.603 2.302", "Pt 2.776 -1.603 -2.302", "Pt 2.776 -1.603 2.302", "Pt 0.000 3.205 -2.302", "Pt 0.000 3.205 2.302", "Pt -4.165 -2.405 0.000", "Pt 0.000 4.810 0.000", "Pt 4.165 -2.405 0.000", "Pt -2.794 3.219 -2.315", "Pt -2.794 3.219 2.315", "Pt 1.391 -4.029 -2.315", "Pt 1.391 -4.029 2.315", "Pt -1.392 -0.804 -4.589", "Pt -1.392 -0.804 4.589", "Pt 0.000 1.607 -4.589", "Pt 0.000 1.607 4.589"], "at_the_reference": ["Y 0.000 0.000 0.000", "Pt 1.407 2.437 0.000", "Pt 2.814 0.000 0.000", "Pt -1.407 -2.437 0.000", "Pt 1.407 -2.437 0.000", "Pt -2.814 0.000 0.000", "Pt -1.407 2.437 0.000", "Pt 1.411 0.814 -2.313", "Pt -1.411 -0.814 2.313", "Pt 1.411 -0.814 2.313", "Pt 0.000 -1.629 -2.313", "Pt 0.000 1.629 2.313", "Pt -1.411 0.814 -2.313", "Pt 2.782 1.606 2.281", "Pt -2.782 -1.606 -2.281", "Pt 0.000 -3.213 2.281", "Pt 2.782 -1.606 -2.281", "Pt -2.782 1.606 2.281", "Pt 0.000 3.213 -2.281", "Pt 0.000 -4.827 0.000", "Pt 4.181 -2.414 0.000", "Pt 2.791 -3.220 2.289", "Pt 1.393 -4.027 -2.289", "Pt -1.393 4.027 2.289", "Pt -2.791 3.220 -2.289", "Pt 1.393 0.804 4.569", "Pt -1.393 -0.804 -4.569", "Pt 0.000 -1.608 4.569", "Pt 1.393 -0.804 -4.569", "Pt -1.393 0.804 4.569"]}, "run_times": ["r²SCAN relaxation of the perfect crystal, in the DFT code (1 atoms): 16 s on 8 vCPUs (AMD EPYC).", "r²SCAN relaxation of a fault, with single points of it and of the perfect crystal, in the DFT code, in which at least one calculation stopped for want of memory (16 atoms): 1,510 s on 16 vCPUs (Intel Xeon).", "a search of a guest's sites and forms on the learned potential PET-MAD (192 atoms): 71 s on 16 vCPUs (Intel Xeon).", "r²SCAN runs of the wide cell without a guest, in the DFT code (192 atoms): 270 s on 16 vCPUs (AMD EPYC 9755).", "r²SCAN runs of the wide cell without a guest, in the DFT code (192 atoms): 38 s on one H100.", "r²SCAN relaxation and single point of a guest at one site, in the DFT code, 4 runs (192 atoms): 105 to 173 s each on one H100.", "r²SCAN relaxation and single point of a guest at one site, in the DFT code (192 atoms): 7,093 s on 32 vCPUs (Intel Xeon).", "PBEsol search for the perfect crystal's volume, in the DFT code (1 atoms): 5 s on 8 vCPUs (AMD EPYC).", "PBEsol single points on r²SCAN's structures, in the DFT code, 3 runs (192 atoms): 830 to 2,939 s each on 16 vCPUs (AMD EPYC 9755, Intel Xeon, Intel Xeon 6975P-C).", "RPBE search for the perfect crystal's volume, in the DFT code (1 atoms): 5 s on 8 vCPUs (AMD EPYC).", "RPBE single points on r²SCAN's structures, in the DFT code, 3 runs (192 atoms): 1,273 to 2,337 s each on 16 vCPUs (AMD EPYC 9755, Intel Xeon 6975P-C)."]}